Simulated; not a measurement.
{"formula": "Ag3AsO4", "space_group": "P-43n", "property": "vacancy", "of": {"defect": "Ag vacancy", "charge": 0}, "method": {"name": "r²SCAN supercell, relaxed in a fixed cell", "program": "dft", "known_error": "In 25 pure metals the vacancy's energy was 0.3 eV from the measured one on average and up to 1.1 eV off, and five vacancies other than O's in compounds with a gap were 0.2 to 1.1 eV too low; no alloy or metallic compound was checked, and of magnetic compounds only two oxides, whose O vacancies were 0.3 and 0.9 eV too high."}, "notes": ["It is in a supercell of 64 atoms that repeats every 10.6 Å.", "In the compound the chemical potential of Ag is at most its element's, and wherever it is lower, the vacancy costs less by as much.", "This functional tends to spread holes that may really be localised, with a distortion and a deep level, and no starting structure was made to localise one.", "Only the neutral defect was calculated, though in a crystal with a gap a charged one may cost less.", "The remaining notes are on the crystal's structure and ground state.", "A real form can lie above another if it is made at high pressure or temperature. DFT can also misrank two forms, as r²SCAN puts rutile above anatase, and hcp Co above bcc.", "r²SCAN puts Cu's and Ag's filled d levels too high, so such a compound's gap is typically 0.8 to 1.5 eV too narrow, and can close."], "caution": "Some of these results are doubtful; see the notes after them.", "values": {"formation_energy_with_its_atom_put_in_its_element_eV": 0.71, "the_same_with_no_atom_moved_eV": 0.94, "element_as": "fcc Ag (space group Fm-3m)", "change_of_net_moment_muB": null}, "structure": {"cell": {"a": 6.139}, "sites": [["Ag", "6c", 0.25, 0.5, 0], ["As", "2a", 0, 0, 0], ["O", "8e", 0.1601, 0.1601, 0.1601]], "relaxed_in": "r²SCAN", "starting_structure": "a calculated one from the Materials Project"}, "ground_state": {"method": "r²SCAN", "program": "dft", "energy_above_hull_meV_per_atom": 9, "magnetic_order": "none"}, "notes_on_the_results": {"notes": ["Relaxing moves the nearest atoms: 4 O by 0.13 Å outwards on average.", "It has no moment in this cell, where both spins share an odd number of electrons equally, though a lone vacancy would have at least one unpaired. The crystal's gap in r²SCAN is 0.09 eV, and the vacancy leaves 1.0 holes in the valence band or near it. Electrons or holes crowd the band of so small a cell, and an estimate of that, 0.04 eV, has been taken off the energy.", "A learned potential (PET-OMat) finds the crystal itself ready to distort, which may be its own error, so DFT started from the undistorted crystal. Other minima weren't looked for, and one may be lower.", "The remaining notes are on the crystal's structure and ground state.", "The crystal lies 9 meV per atom above another structure of this formula, one built by analogy with a form of Ag₃VO₄, in space group C2/c."]}, "run_times": {"this_property": ["The learned potential PET-OMat, relaxations of a supercell with a vacancy (63 atoms, 1 defect position): 2.2 min on 16 vCPUs (AMD EPYC).", "r²SCAN relaxation in a fixed cell, 2 runs (3×3×3 k-mesh, 8 steps): 64 s (64 atoms) and 91 s (63 atoms) on 16 vCPUs (AMD EPYC).", "r²SCAN single point, 5 runs: from 25 s (63 atoms, 3×3×3 k-mesh) to 2.1 min (63 atoms, 6×6×6 k-mesh) on 16 vCPUs (AMD EPYC), summing to 6.5 min.", "r²SCAN single point, 2 runs (16 atoms): 12 s (108 k-points) and 38 s (864 k-points) on 4 vCPUs (AMD EPYC).", "Together these used 3.0 vCPU-hours.", "Its runs, timed or not, include those on the perfect crystal, but not any shared ones behind its element's energy."]}}